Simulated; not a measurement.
{"formula": "Au5Sb", "space_group": "Cmmm", "property": "plasma frequency and Fermi velocity", "method": {"name": "r²SCAN", "program": "The DFT code and BoltzTraP2 26.3.1", "known_error": "In our tests on 28 metals, its plasma frequencies missed the measured ones by 13% in the median and were mostly too high, most of all in the magnets Fe and FeSn, at 1.7 and 2.6 times the measured."}, "notes": ["BoltzTraP2 interpolated the bands from 5307 irreducible k-points. The sums over the Fermi surface are at 300 K, without spin–orbit coupling. The plasma frequency is Drude's, unscreened. All electrons are taken to have one mean free path λ, which isn't calculated. Correlations that make electrons heavier are left out."], "caution": "The crystal's structure or ground state is in some doubt; see the notes after the results.", "values": {"plasma_frequency_eV": 6.09, "rms_fermi_velocity_1e5_m_per_s": 9.21, "resistivity_times_mean_free_path_1e-16_ohm_m2": 12.9, "lowest_plasma_frequency_eV": 5.51, "highest_plasma_frequency_eV": 6.76, "resistivity_times_mean_free_path_along_best_axis_1e-16_ohm_m2": 10.6, "resistivity_times_mean_free_path_along_worst_axis_1e-16_ohm_m2": 15.3}, "structure": {"cell": {"a": 4.321, "b": 12.687, "c": 4.112}, "sites": [["Au", "2a", 0, 0, 0], ["Au", "4i", 0, 0.3282, 0], ["Au", "4j", 0, 0.1686, 0.5], ["Sb", "2c", 0.5, 0, 0.5]], "relaxed_in": "r²SCAN", "starting_structure": "a calculated one from the Alexandria database"}, "ground_state": {"method": "r²SCAN", "program": "dft", "energy_above_hull_meV_per_atom": 102, "magnetic_order": "none"}, "notes_on_the_results": {"notes": ["The plasma frequency is 6.76 eV along a, 5.95 along c and 5.51 along b, with a root mean square of 6.09. On their own k-mesh, these sums have 0.31 states per eV and atom at the Fermi level.", "The resistivity times λ is 10.6 × 10⁻¹⁶ Ω m² along a, 13.8 along c and 15.3 along b, with a harmonic mean of 12.9.", "The remaining notes are on the crystal's structure and ground state.", "Another structure of this formula, one from Alexandria in space group P-62m, lies 18 meV per atom below the crystal."]}, "run_times": {"this_property": ["r²SCAN single point with band energies (6 atoms, 378 k-points, bands at 115 k-points): 15 s on 4 vCPUs (AMD EPYC).", "r²SCAN single point with band energies, 12 runs (6 atoms, 378 k-points): from 7 s (bands at 308 k-points) to 19 s (bands at 1,326 k-points) on 16 vCPUs (AMD EPYC), summing to 2.5 min.", "BoltzTraP2, band interpolation and Boltzmann transport, 4 runs (6 atoms, 4 bands): from 10 s (115 irreducible k-points) to 27 s (2,090 irreducible k-points) on 4 vCPUs (AMD EPYC), summing to 59 s.", "BoltzTraP2, band interpolation and Boltzmann transport (6 atoms, 4 bands, 5,307 irreducible k-points): 2.2 min on 32 vCPUs (AMD EPYC).", "Together these used 1.9 vCPU-hours."]}}